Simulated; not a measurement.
{"formula": "Sn(IO3)4", "space_group": "P-1", "property": "band gap under pressure", "method": {"name": "r²SCAN+rVV10, from cells of slightly less and more volume with the shape and atoms relaxed, at 0 K", "program": "dft", "known_error": "In our tests of r²SCAN on nine mostly stiff crystals without moments, the gap's dE/d ln V was on average 1.0 eV from the measured one and its dE/dP 7 meV per GPa, though a soft crystal's error per GPa can be many times that."}, "notes": ["Its molecules, chains or layers are only weakly bound to one another, so the modulus, and any slope per GPa, is rough.", "The slopes leave out spin–orbit coupling, which can change them.", "The remaining notes are on the crystal's structure and ground state.", "The gap in r²SCAN+rVV10 is typically 20 to 30% too narrow, by our tests."], "caution": "Some of these results are doubtful; see the notes after them.", "values": {"gap_slope_with_pressure_meV_per_GPa": 8.1, "gap_slope_with_log_volume_eV": -0.33, "least_direct_gap_slope_with_log_volume_eV": -1.17, "hydrostatic_bulk_modulus_GPa": 40.7}, "structure": {"cell": {"a": 5.054, "b": 6.196, "c": 8.338, "alpha": 88.43, "beta": 88.81, "gamma": 89.26}, "sites": [["Sn", "1a", 0, 0, 0], ["I", "2i", 0.0142, 0.2946, 0.6544], ["I", "2i", 0.4969, 0.2293, 0.2598], ["O", "2i", 0.1435, 0.2515, 0.8605], ["O", "2i", 0.1585, 0.563, 0.6209], ["O", "2i", 0.2143, 0.0563, 0.2], ["O", "2i", 0.2672, 0.1377, 0.5533], ["O", "2i", 0.3057, 0.7996, 0.9261], ["O", "2i", 0.3479, 0.4818, 0.2094]], "relaxed_in": "r²SCAN+rVV10", "starting_structure": "a measured one from the Crystallography Open Database"}, "ground_state": {"method": "r²SCAN+rVV10", "program": "dft", "energy_above_hull_meV_per_atom": 4, "band_gap_eV": 3.33, "band_gap_with_spin_orbit_eV": 3.29, "magnetic_order": "none"}, "notes_on_the_results": {"notes": ["With 2% less and more volume (steps of 0.02 in ln V), and the shape and atoms relaxed, the pressure changes by +0.87 and −0.76 GPa, which is a bulk modulus of 40.7 GPa. Each 1% of volume changes a by 0.18%, b by 0.61% and c by 0.23%, and the angles too.", "The r²SCAN+rVV10 gap changes by +8 meV when squeezed and by −5 meV when stretched, so dE/d ln V is −0.33 eV and dE/dP is 8.1 meV per GPa.", "The least direct gap changes by +25 meV when squeezed and by −22 meV when stretched, so its dE/d ln V is −1.17 eV and its dE/dP is 28.6 meV per GPa.", "A slope of under 1 eV in the volume is within the method's error, so even its sign is unsure."]}, "run_times": {"this_property": ["r²SCAN+rVV10 relaxation in a fixed cell, 9 runs (17 atoms, 144 k-points): from 14 s (1 step) to 52 s (9 steps) on 16 vCPUs (AMD EPYC), summing to 5.5 min.", "r²SCAN+rVV10 single point with band energies, 3 runs (17 atoms, 36 k-points, bands at 85 k-points): 8 to 10 s each on 16 vCPUs (AMD EPYC), summing to 28 s.", "Together these used 95 vCPU-minutes."]}}